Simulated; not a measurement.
{"material": "amorphous Ti₀.₆Y₀.₄O₁.₈ on SiGe", "family": "amorphous insulators on silicon, germanium and other cubic channels", "design": {"channel": "SiGe", "host": "Ti", "guest": "Y", "share": 0.4, "nitrogen": 0}, "what": "one periodic stack of amorphous Ti₀.₆Y₀.₄O₁.₈ and SiGe(001), with two interfaces", "formula": "Ti24Y16Ge44O88Si44", "method": "A stack is periodic, with two abrupt interfaces on SiGe(001), and has no native oxide, interlayer, hydrogen or fixed charge. The insulator has just enough extra anions to take the electrons of the faces' cut bonds. The channel is an unstrained, ordered cell of eight atoms, and not a random alloy. The insulator was melted and quenched between the faces by the learned potential PET-MAD, with every mass set to 25 u, under restraints that keep the channel whole, its back bonds free of anions, the anions apart and the film unpolarised. Then r²SCAN relaxed it for up to about eight steps at one k-point, with the channel's inner planes held, and lined up the two sides by the potentials at their atoms. The insulator's edges are medians over 6 cells of the glass alone, which PET-MAD quenched and r²SCAN relaxed. They are from PBE0 with 1/ε∞ of exact exchange, in one snapshot of PET-MAD's zero-point and 300 K vibrations. The channel's edges are HSE06's at r²SCAN's lattice, with the valence edge raised as spin–orbit coupling raises r²SCAN's. The code is our DFT code, but for the channel's lattice and spin–orbit shift and the glass's ε∞, which are VASP's.", "check_against_measurements": {"summary": "This method failed its check, against internal photoemission from one group on 12 channels and photoemission from seven groups on silicon. Between channels, a change in the insulator's conduction edge over the channel's valence edge was 0.68 eV off (root mean square), where 0.5 was allowed and predicting no change gives 0.70. A change of insulator was 0.69 eV off for electrons, against 0.64, and 0.87 for holes, against 0.92. Without silica, both were about twice as far off as predicting no change. Against internal photoemission, the conduction edges of insulators other than silica lay 0.5 eV too low on silicon, on average, and 0.5 eV too high on germanium. Barriers for holes were 0.7 eV too high on average, and Al₂O₃'s and HfO₂'s on silicon 0.9 to 2.3 eV too high. Nine of the alloy channels weren't compared, SiGe among them. The channel's gap, which the barrier for electrons subtracts, is unchecked, as are the density, the permittivity and the bonds.", "properties": {}}, "caveats": ["The potential feels no long-range field, and it sets where the ions near the interface end up, and so the interface's dipole. Melting eight pairs again in r²SCAN moved their mean barriers by up to 0.7 eV, and the standard errors leave that out.", "A stack has a gap if r²SCAN gives it over 0.3 eV at its one k-point. The others are averaged in, and the mean is unsound if they are the majority.", "By our own rule, a cell is partly crystallised if its cations' strongest Bragg peak is over half a perfect crystal's. Glassy ones have 0.15 to 0.4 of it, and some lie between.", "The hybrid's gaps of these glasses can miss those of real films by about 2 eV either way. Silica's is 9.9 eV against a measured 8.9 (Afanas'ev and Stesmans, 2000)."], "this_stack": {"electron_barrier_ev": 1.408, "hole_barrier_ev": 2.797, "r2scan_gap_at_one_k_point_ev": 0.848}, "mean_of_all_stacks": {"electron_barrier_ev": 1.137, "hole_barrier_ev": 3.067, "percent_with_a_gap": 80.0}, "partly_crystallised": false, "strongest_bragg_peak_of_the_cations": 0.224, "mean_atom_of_the_channel_faces": {"bonds_to_insulator_anions": 2.062, "bonds_to_insulator_cations": 0.0, "bonds_along_the_face": 0.0, "share_with_under_four_bonds": 0.0}, "largest_force_left_ev_angstrom": 0.11, "quench_ps": 14.1, "structure_from_learned_potential": {"lattice_angstrom": [[11.106, 0.0, 0.0], [0.0, 11.106, 0.0], [0.0, 0.0, 30.269]], "sites_fractional": [["Si", 0.0289, 0.0219, 0.4621], ["Ge", 0.2176, 0.2506, 0.4539], ["Si", 0.9514, 0.4855, 0.4828], ["Ge", 0.2574, 0.7706, 0.4539], ["Si", 0.4841, 0.9643, 0.4586], ["Ge", 0.783, 0.2616, 0.4567], ["Si", 0.5192, 0.5199, 0.4613], ["Ge", 0.7345, 0.7368, 0.4549], ["Si", 0.0979, 0.391, 0.4124], ["Ge", 0.3812, 0.1273, 0.4181], ["Si", 0.1216, 0.8866, 0.4108], ["Ge", 0.374, 0.6144, 0.4131], ["Si", 0.6289, 0.3805, 0.4164], ["Ge", 0.8891, 0.1175, 0.4119], ["Si", 0.6184, 0.8723, 0.4089], ["Ge", 0.8926, 0.6137, 0.4172], ["Si", 0.0044, 0.2504, 0.366], ["Ge", 0.2533, 0.0079, 0.3671], ["Si", 0.0033, 0.7495, 0.3684], ["Ge", 0.2412, 0.4945, 0.3673], ["Si", 0.5062, 0.2512, 0.3704], ["Ge", 0.7482, 0.0009, 0.3673], ["Si", 0.4973, 0.7441, 0.3663], ["Ge", 0.7517, 0.5035, 0.3684], ["Si", 0.1223, 0.125, 0.3211], ["Ge", 0.3778, 0.375, 0.3211], ["Si", 0.1223, 0.625, 0.3211], ["Ge", 0.3778, 0.875, 0.3211], ["Si", 0.6223, 0.125, 0.3211], ["Ge", 0.8778, 0.375, 0.3211], ["Si", 0.6223, 0.625, 0.3211], ["Ge", 0.8778, 0.875, 0.3211], ["Si", 0.0027, 0.0, 0.2752], ["Ge", 0.2472, 0.25, 0.2752], ["Si", 0.0027, 0.5, 0.2752], ["Ge", 0.2472, 0.75, 0.2752], ["Si", 0.5027, 0.0, 0.2752], ["Ge", 0.7472, 0.25, 0.2752], ["Si", 0.5027, 0.5, 0.2752], ["Ge", 0.7472, 0.75, 0.2752], ["Si", 0.1223, 0.375, 0.2293], ["Ge", 0.3778, 0.125, 0.2293], ["Si", 0.1223, 0.875, 0.2293], ["Ge", 0.3778, 0.625, 0.2293], ["Si", 0.6223, 0.375, 0.2293], ["Ge", 0.8778, 0.125, 0.2293], ["Si", 0.6223, 0.875, 0.2293], ["Ge", 0.8778, 0.625, 0.2293], ["Si", 0.0027, 0.25, 0.1835], ["Ge", 0.2472, 0.0, 0.1835], ["Si", 0.0027, 0.75, 0.1835], ["Ge", 0.2472, 0.5, 0.1835], ["Si", 0.5027, 0.25, 0.1835], ["Ge", 0.7472, 0.0, 0.1835], ["Si", 0.5027, 0.75, 0.1835], ["Ge", 0.7472, 0.5, 0.1835], ["Si", 0.1223, 0.125, 0.1376], ["Ge", 0.3778, 0.375, 0.1376], ["Si", 0.1223, 0.625, 0.1376], ["Ge", 0.3778, 0.875, 0.1376], ["Si", 0.6223, 0.125, 0.1376], ["Ge", 0.8778, 0.375, 0.1376], ["Si", 0.6223, 0.625, 0.1376], ["Ge", 0.8778, 0.875, 0.1376], ["Si", 0.0017, 0.9985, 0.0923], ["Ge", 0.2473, 0.2534, 0.0902], ["Si", 0.0034, 0.4993, 0.0895], ["Ge", 0.248, 0.7496, 0.0913], ["Si", 0.5008, 0.0004, 0.0918], ["Ge", 0.7446, 0.255, 0.0913], ["Si", 0.4964, 0.505, 0.0908], ["Ge", 0.7478, 0.7523, 0.0911], ["Si", 0.1284, 0.3791, 0.0411], ["Ge", 0.3808, 0.1272, 0.0457], ["Si", 0.1123, 0.8645, 0.0467], ["Ge", 0.3828, 0.6377, 0.0429], ["Si", 0.6154, 0.3809, 0.0456], ["Ge", 0.8819, 0.1297, 0.0482], ["Si", 0.6138, 0.8717, 0.0457], ["Ge", 0.8834, 0.6338, 0.045], ["Si", 0.0249, 0.2261, 0.0017], ["Ge", 0.2304, 0.0048, 0.0058], ["Si", 0.0182, 0.7326, 0.9937], ["Ge", 0.2407, 0.5321, 0.9948], ["Si", 0.5192, 0.2367, 0.9999], ["Ge", 0.7294, 0.0198, 0.0062], ["Si", 0.5174, 0.7434, 0.9923], ["Ge", 0.7239, 0.5346, 0.0043], ["Y", 0.5348, 0.3501, 0.573], ["O", 0.8628, 0.6134, 0.741], ["Ti", 0.674, 0.064, 0.5399], ["O", 0.9616, 0.2703, 0.957], ["O", 0.6247, 0.1382, 0.9859], ["O", 0.076, 0.5302, 0.5042], ["O", 0.5064, 0.1647, 0.6819], ["O", 0.7505, 0.2645, 0.6805], ["O", 0.868, 0.8456, 0.7252], ["Ti", 0.8543, 0.3406, 0.6314], ["O", 0.7135, 0.754, 0.7909], ["O", 0.69, 0.9828, 0.6711], ["O", 0.411, 0.3453, 0.8638], ["Ti", 0.6676, 0.1095, 0.9132], ["O", 0.7849, 0.7704, 0.6356], ["O", 0.6426, 0.5994, 0.5774], ["Ti", 0.8503, 0.3575, 0.9251], ["Y", 0.2627, 0.5467, 0.5359], ["Ti", 0.256, 0.8558, 0.561], ["O", 0.7555, 0.993, 0.9483], ["O", 0.7112, 0.5208, 0.8097], ["Ti", 0.8065, 0.5302, 0.5719], ["O", 0.1216, 0.0522, 0.7925], ["O", 0.8153, 0.5316, 0.6429], ["O", 0.9167, 0.8747, 0.8319], ["O", 0.3871, 0.8591, 0.4718], ["Y", 0.144, 0.5812, 0.7973], ["O", 0.5709, 0.8892, 0.5924], ["O", 0.7631, 0.7917, 0.5092], ["Ti", 0.6084, 0.705, 0.8421], ["O", 0.73, 0.3751, 0.5856], ["O", 0.656, 0.4637, 0.7189], ["O", 0.3654, 0.7218, 0.5534], ["O", 0.5106, 0.5672, 0.8647], ["Ti", 0.7144, 0.9045, 0.6202], ["O", 0.5077, 0.0883, 0.9017], ["O", 0.1241, 0.1279, 0.4774], ["Y", 0.3932, 0.9097, 0.8918], ["O", 0.7524, 0.0605, 0.7595], ["O", 0.7916, 0.4813, 0.9561], ["Ti", 0.9188, 0.7526, 0.7883], ["O", 0.2562, 0.9744, 0.9481], ["O", 0.3823, 0.2068, 0.5834], ["O", 0.0364, 0.012, 0.6537], ["Y", 0.2901, 0.8846, 0.7711], ["Y", 0.6244, 0.5751, 0.6515], ["O", 0.6636, 0.705, 0.7052], ["O", 0.2249, 0.2348, 0.7398], ["O", 0.6198, 0.6425, 0.9819], ["O", 0.7975, 0.9912, 0.5758], ["O", 0.2813, 0.091, 0.6709], ["Y", 0.5593, 0.7435, 0.5404], ["Ti", 0.0113, 0.5478, 0.6273], ["Ti", 0.7819, 0.1394, 0.8114], ["Ti", 0.8631, 0.7137, 0.6893], ["O", 0.0959, 0.8618, 0.5774], ["Y", 0.8823, 0.4146, 0.8114], ["O", 0.5972, 0.1455, 0.5801], ["O", 0.9087, 0.3455, 0.4787], ["O", 0.7208, 0.2602, 0.911], ["Ti", 0.3796, 0.1748, 0.727], ["O", 0.1794, 0.7506, 0.5061], ["O", 0.0786, 0.7915, 0.7836], ["Ti", 0.2584, 0.1715, 0.549], ["O", 0.5601, 0.9821, 0.5044], ["O", 0.1741, 0.5607, 0.6072], ["O", 0.956, 0.6147, 0.8173], ["Ti", 0.3131, 0.5045, 0.6393], ["O", 0.7067, 0.7502, 0.8837], ["O", 0.9779, 0.9603, 0.5065], ["O", 0.4192, 0.6048, 0.673], ["O", 0.311, 0.9007, 0.6176], ["Ti", 0.0823, 0.9374, 0.8315], ["Ti", 0.5945, 0.3112, 0.6946], ["Ti", 0.3823, 0.2224, 0.9031], ["O", 0.2855, 0.6691, 0.7578], ["O", 0.9534, 0.7982, 0.9538], ["Y", 0.547, 0.4065, 0.8077], ["O", 0.01, 0.6703, 0.6695], ["Y", 0.4516, 0.0556, 0.6254], ["O", 0.4961, 0.8209, 0.8396], ["O", 0.4599, 0.809, 0.9509], ["O", 0.1219, 0.6364, 0.9799], ["Y", 0.8568, 0.0901, 0.6937], ["O", 0.6024, 0.64, 0.4738], ["O", 0.5199, 0.5922, 0.7727], ["O", 0.318, 0.5117, 0.9444], ["O", 0.2935, 0.0888, 0.8766], ["O", 0.2295, 0.8725, 0.8448], ["O", 0.4615, 0.4709, 0.5066], ["O", 0.8421, 0.5514, 0.5108], ["O", 0.2612, 0.3015, 0.5083], ["Y", 0.9751, 0.7536, 0.5268], ["O", 0.2685, 0.3744, 0.6653], ["Y", 0.8479, 0.8738, 0.8999], ["O", 0.4619, 0.826, 0.7356], ["Ti", 0.1679, 0.0941, 0.9162], ["O", 0.7288, 0.1794, 0.5038], ["O", 0.999, 0.1991, 0.7216], ["Ti", 0.0829, 0.2221, 0.7715], ["O", 0.7017, 0.2791, 0.8113], ["O", 0.9118, 0.1889, 0.626], ["O", 0.2835, 0.0067, 0.5383], ["O", 0.4608, 0.2814, 0.9543], ["O", 0.9325, 0.6491, 0.5828], ["Ti", 0.6973, 0.5943, 0.7545], ["Ti", 0.4273, 0.668, 0.7314], ["O", 0.7446, 0.0484, 0.8638], ["Y", 0.1256, 0.2389, 0.6642], ["O", 0.2556, 0.5563, 0.8531], ["Ti", 0.3706, 0.5053, 0.8868], ["O", 0.2315, 0.2476, 0.9257], ["O", 0.0023, 0.4004, 0.66], ["O", 0.1349, 0.1789, 0.5864], ["O", 0.0737, 0.3887, 0.786], ["O", 0.044, 0.0196, 0.8861], ["O", 0.4844, 0.3038, 0.7469], ["O", 0.2048, 0.8703, 0.7076], ["O", 0.9219, 0.41, 0.8786], ["O", 0.3814, 0.47, 0.587], ["Ti", 0.1917, 0.9495, 0.6602], ["O", 0.9296, 0.2059, 0.8086], ["Y", 0.653, 0.8886, 0.7408], ["Y", 0.9933, 0.0421, 0.5816], ["O", 0.3979, 0.0539, 0.762], ["O", 0.1123, 0.1134, 0.9851], ["O", 0.5436, 0.3896, 0.6457], ["O", 0.9412, 0.4266, 0.5837]]}, "structure_after_r2scan": {"lattice_angstrom": [[11.106, 0.0, 0.0], [0.0, 11.106, 0.0], [0.0, 0.0, 30.269]], "sites_fractional": [["Si", 0.0306, 0.0233, 0.4621], ["Ge", 0.2161, 0.2536, 0.453], ["Si", 0.9458, 0.4929, 0.4798], ["Ge", 0.2621, 0.7729, 0.454], ["Si", 0.484, 0.9678, 0.4585], ["Ge", 0.78, 0.2669, 0.4569], ["Si", 0.5198, 0.5214, 0.4607], ["Ge", 0.7293, 0.7422, 0.4549], ["Si", 0.0975, 0.3931, 0.4118], ["Ge", 0.38, 0.1314, 0.4194], ["Si", 0.1248, 0.8872, 0.4114], ["Ge", 0.3728, 0.6145, 0.4132], ["Si", 0.6288, 0.3819, 0.4161], ["Ge", 0.8873, 0.1209, 0.4132], ["Si", 0.6162, 0.876, 0.4085], ["Ge", 0.8849, 0.6211, 0.4177], ["Si", 0.0045, 0.2506, 0.366], ["Ge", 0.2546, 0.0091, 0.3671], ["Si", 0.004, 0.7503, 0.3688], ["Ge", 0.2418, 0.4935, 0.3663], ["Si", 0.5059, 0.2516, 0.3699], ["Ge", 0.7496, 0.0018, 0.367], ["Si", 0.4969, 0.7448, 0.3662], ["Ge", 0.7517, 0.504, 0.368], ["Si", 0.1223, 0.125, 0.3211], ["Ge", 0.3778, 0.375, 0.3211], ["Si", 0.1223, 0.625, 0.3211], ["Ge", 0.3778, 0.875, 0.3211], ["Si", 0.6223, 0.125, 0.3211], ["Ge", 0.8778, 0.375, 0.3211], ["Si", 0.6223, 0.625, 0.3211], ["Ge", 0.8778, 0.875, 0.3211], ["Si", 0.0027, 0.0, 0.2752], ["Ge", 0.2472, 0.25, 0.2752], ["Si", 0.0027, 0.5, 0.2752], ["Ge", 0.2472, 0.75, 0.2752], ["Si", 0.5027, 0.0, 0.2752], ["Ge", 0.7472, 0.25, 0.2752], ["Si", 0.5027, 0.5, 0.2752], ["Ge", 0.7472, 0.75, 0.2752], ["Si", 0.1223, 0.375, 0.2293], ["Ge", 0.3778, 0.125, 0.2293], ["Si", 0.1223, 0.875, 0.2293], ["Ge", 0.3778, 0.625, 0.2293], ["Si", 0.6223, 0.375, 0.2293], ["Ge", 0.8778, 0.125, 0.2293], ["Si", 0.6223, 0.875, 0.2293], ["Ge", 0.8778, 0.625, 0.2293], ["Si", 0.0027, 0.25, 0.1835], ["Ge", 0.2472, 0.0, 0.1835], ["Si", 0.0027, 0.75, 0.1835], ["Ge", 0.2472, 0.5, 0.1835], ["Si", 0.5027, 0.25, 0.1835], ["Ge", 0.7472, 0.0, 0.1835], ["Si", 0.5027, 0.75, 0.1835], ["Ge", 0.7472, 0.5, 0.1835], ["Si", 0.1223, 0.125, 0.1376], ["Ge", 0.3778, 0.375, 0.1376], ["Si", 0.1223, 0.625, 0.1376], ["Ge", 0.3778, 0.875, 0.1376], ["Si", 0.6223, 0.125, 0.1376], ["Ge", 0.8778, 0.375, 0.1376], ["Si", 0.6223, 0.625, 0.1376], ["Ge", 0.8778, 0.875, 0.1376], ["Si", 0.9997, 0.9992, 0.0924], ["Ge", 0.2457, 0.2538, 0.0903], ["Si", 0.002, 0.4992, 0.0895], ["Ge", 0.2467, 0.7504, 0.0915], ["Si", 0.4996, 0.0003, 0.0918], ["Ge", 0.7434, 0.255, 0.0914], ["Si", 0.4953, 0.5047, 0.0908], ["Ge", 0.7474, 0.7525, 0.0913], ["Si", 0.125, 0.3774, 0.0405], ["Ge", 0.377, 0.1258, 0.0454], ["Si", 0.1097, 0.8645, 0.0466], ["Ge", 0.3789, 0.6357, 0.0428], ["Si", 0.6126, 0.3785, 0.0449], ["Ge", 0.8791, 0.1293, 0.0476], ["Si", 0.6136, 0.8715, 0.0455], ["Ge", 0.8798, 0.631, 0.0447], ["Si", 0.0197, 0.2261, 0.0007], ["Ge", 0.2247, 0.006, 0.0063], ["Si", 0.0149, 0.7319, 0.9944], ["Ge", 0.2363, 0.5302, 0.995], ["Si", 0.515, 0.2331, 0.9999], ["Ge", 0.7272, 0.0192, 0.0062], ["Si", 0.5154, 0.742, 0.9938], ["Ge", 0.7209, 0.5308, 0.0039], ["Y", 0.5261, 0.3419, 0.5701], ["O", 0.8525, 0.5887, 0.7397], ["Ti", 0.6738, 0.0707, 0.5402], ["O", 0.9528, 0.2698, 0.9565], ["O", 0.6207, 0.1355, 0.9856], ["O", 0.0663, 0.541, 0.5042], ["O", 0.4995, 0.1497, 0.6809], ["O", 0.7407, 0.2608, 0.6781], ["O", 0.8625, 0.8175, 0.7283], ["Ti", 0.8499, 0.3423, 0.6312], ["O", 0.6997, 0.7384, 0.7897], ["O", 0.6901, 0.9779, 0.6709], ["O", 0.4055, 0.3388, 0.8639], ["Ti", 0.6625, 0.1052, 0.913], ["O", 0.8046, 0.7824, 0.6374], ["O", 0.6475, 0.6215, 0.5791], ["Ti", 0.8403, 0.3555, 0.924], ["Y", 0.2604, 0.5433, 0.5335], ["Ti", 0.2504, 0.8505, 0.5615], ["O", 0.754, 0.9912, 0.9482], ["O", 0.7011, 0.5065, 0.8077], ["Ti", 0.8004, 0.5403, 0.5706], ["O", 0.1136, 0.0475, 0.7937], ["O", 0.8157, 0.543, 0.6463], ["O", 0.911, 0.8636, 0.8307], ["O", 0.3937, 0.8579, 0.4737], ["Y", 0.14, 0.572, 0.7963], ["O", 0.5658, 0.8888, 0.5934], ["O", 0.7641, 0.7951, 0.5088], ["Ti", 0.5988, 0.7013, 0.8414], ["O", 0.7126, 0.3949, 0.5914], ["O", 0.6435, 0.4504, 0.7169], ["O", 0.3625, 0.7187, 0.5539], ["O", 0.5046, 0.5628, 0.8643], ["Ti", 0.7138, 0.9013, 0.62], ["O", 0.5023, 0.0813, 0.9022], ["O", 0.1271, 0.1284, 0.4784], ["Y", 0.388, 0.9028, 0.8929], ["O", 0.751, 0.0485, 0.7583], ["O", 0.7875, 0.4836, 0.9541], ["Ti", 0.916, 0.7453, 0.7861], ["O", 0.2511, 0.9701, 0.9489], ["O", 0.3742, 0.2036, 0.5802], ["O", 0.0347, 0.0128, 0.6537], ["Y", 0.2965, 0.8722, 0.7741], ["Y", 0.6157, 0.5567, 0.6492], ["O", 0.6568, 0.6899, 0.7019], ["O", 0.2173, 0.2229, 0.738], ["O", 0.6162, 0.6398, 0.9829], ["O", 0.7933, 0.995, 0.5762], ["O", 0.2757, 0.0885, 0.6687], ["Y", 0.5535, 0.7521, 0.5392], ["Ti", 0.0106, 0.5435, 0.625], ["Ti", 0.7751, 0.1303, 0.8101], ["Ti", 0.862, 0.6871, 0.6866], ["O", 0.0895, 0.8557, 0.5763], ["Y", 0.876, 0.4082, 0.8081], ["O", 0.5927, 0.1454, 0.5811], ["O", 0.9068, 0.3508, 0.4777], ["O", 0.7088, 0.2582, 0.9112], ["Ti", 0.372, 0.1624, 0.7259], ["O", 0.181, 0.7517, 0.5054], ["O", 0.0762, 0.7833, 0.7841], ["Ti", 0.2492, 0.169, 0.5459], ["O", 0.5625, 0.9878, 0.5041], ["O", 0.1716, 0.5548, 0.6043], ["O", 0.9525, 0.6025, 0.8141], ["Ti", 0.3091, 0.4967, 0.637], ["O", 0.6963, 0.7539, 0.8822], ["O", 0.9781, 0.9619, 0.5065], ["O", 0.4137, 0.5961, 0.671], ["O", 0.3026, 0.892, 0.6191], ["Ti", 0.0775, 0.9276, 0.8307], ["Ti", 0.5814, 0.2994, 0.6929], ["Ti", 0.3759, 0.2157, 0.9032], ["O", 0.2801, 0.6625, 0.7561], ["O", 0.9485, 0.7948, 0.954], ["Y", 0.5374, 0.3947, 0.8062], ["O", 0.0149, 0.6568, 0.6703], ["Y", 0.4407, 0.0505, 0.6219], ["O", 0.4822, 0.8143, 0.8378], ["O", 0.4573, 0.8057, 0.9518], ["O", 0.1191, 0.6361, 0.9802], ["Y", 0.8474, 0.0941, 0.6921], ["O", 0.6006, 0.6422, 0.4743], ["O", 0.5083, 0.5764, 0.7705], ["O", 0.3137, 0.5092, 0.9442], ["O", 0.2884, 0.0809, 0.8763], ["O", 0.2253, 0.8655, 0.8455], ["O", 0.4639, 0.4685, 0.5059], ["O", 0.8331, 0.5502, 0.5106], ["O", 0.2551, 0.3074, 0.5081], ["Y", 0.9758, 0.7515, 0.5245], ["O", 0.2589, 0.3686, 0.6628], ["Y", 0.845, 0.8705, 0.8995], ["O", 0.463, 0.8147, 0.7359], ["Ti", 0.1628, 0.0852, 0.9155], ["O", 0.7235, 0.1954, 0.507], ["O", 0.9913, 0.1983, 0.7209], ["Ti", 0.077, 0.2142, 0.7711], ["O", 0.6898, 0.2654, 0.8089], ["O", 0.9079, 0.1906, 0.6253], ["O", 0.2812, 0.0019, 0.5398], ["O", 0.4527, 0.2753, 0.9545], ["O", 0.9319, 0.6478, 0.5818], ["Ti", 0.6881, 0.5812, 0.7526], ["Ti", 0.422, 0.6585, 0.7295], ["O", 0.7409, 0.0442, 0.8638], ["Y", 0.1176, 0.2316, 0.6633], ["O", 0.2513, 0.5474, 0.8521], ["Ti", 0.3659, 0.4994, 0.8866], ["O", 0.2241, 0.2404, 0.9245], ["O", 0.996, 0.3974, 0.6588], ["O", 0.1294, 0.1765, 0.5848], ["O", 0.0716, 0.3791, 0.7858], ["O", 0.0386, 0.0069, 0.886], ["O", 0.4737, 0.2923, 0.7453], ["O", 0.2032, 0.8761, 0.7114], ["O", 0.9076, 0.402, 0.876], ["O", 0.3781, 0.465, 0.5846], ["Ti", 0.1878, 0.9457, 0.662], ["O", 0.9211, 0.2, 0.8071], ["Y", 0.657, 0.8733, 0.7378], ["Y", 0.9905, 0.0368, 0.5816], ["O", 0.3925, 0.0453, 0.7623], ["O", 0.1067, 0.1125, 0.9847], ["O", 0.524, 0.3764, 0.6449], ["O", 0.9287, 0.4262, 0.5834]]}, "definitions": "The barrier for holes is the channel's valence edge less the insulator's, and that for electrons is the insulator's conduction edge less the channel's. By our own rule, the glass's valence edge passes over one filled level for every 20 anions, which in oxides usually puts it 0.2 to 0.7 eV under the highest, and with nitrogen can put it further. Its conduction edge passes over up to as many empty levels that are spread over fewer than ten atoms.", "run_times": ["r²SCAN and HSE06 on the channel's crystal in our DFT code (8 atoms): 40 s on 16 vCPUs (AMD EPYC).", "melt, quench and vibrations of the glass with PET-MAD, 6 runs (98 atoms): 1,936 to 2,183 s each on 4 vCPUs (AMD EPYC).", "r²SCAN relaxation of the glass in our DFT code, 6 runs (98 atoms): 217 to 572 s each on 16 vCPUs (AMD EPYC, Intel Xeon).", "levels of the glass in our DFT code, once with HSE06 and twice with dielectric-dependent PBE0, 6 runs (98 atoms): 278 to 451 s each on 16 vCPUs (AMD EPYC).", "melt and quench of the insulator on the channel with PET-MAD, 10 runs (216 atoms): 794 to 1,405 s each on 16 vCPUs (AMD EPYC).", "r²SCAN relaxation of the stack in our DFT code, 10 runs (216 atoms): 167 to 406 s each on 16 vCPUs (AMD EPYC, Intel Xeon)."]}